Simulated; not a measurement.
{"formula": "ZnGa2Te3S", "space_group": "P1", "property": "phonon spectrum", "method": {"name": "harmonic phonons by finite displacements in r²SCAN+rVV10", "program": "The DFT code for the forces and phonopy 4.13 for the dynamical matrices, with our own scripts for the force constants, their interpolation and the sums", "known_error": "In our tests of r²SCAN on insulators without moments, the highest optical frequency at Γ, without any longitudinal shift, was typically 1.3% from the measured one (91 crystals) and the entropy at 298 K 1.2% (62), with nine in ten within about 6 and 4%, but one soft polar mode was 30% too low. Those tests had phonopy's usual interpolation, and not this one, which hasn't been tested against measurement. It's least sure for the softest sound waves, which it can make too stiff or too soft, and so for the displacements, above all in layers, chains or molecules."}, "notes": ["The force constants are from frozen waves at 8 distinct wavevectors, on a superlattice that is at least 11 Å across.", "The LO–TO splitting is from Born charges and ε∞ found by perturbation theory with r²SCAN.", "The optical frequencies at Γ are without the shift of the longitudinal modes.", "The sums over the modes are given whether or not the crystal survives to each temperature, and leave out anharmonicity and thermal expansion.", "An instability between the calculated wavevectors could be missed, as could a weak one to a uniform strain.", "The Debye temperature is that of a Debye spectrum with the same mean frequency, and can lie far from the usual one, which rests on the sound waves.", "Wavevectors q are in the reciprocal axes of the conventional cell.", "The values leave out spin–orbit coupling.", "The remaining notes are on the crystal's structure and ground state.", "The gap in r²SCAN+rVV10 is typically 20 to 30% too narrow, by our tests.", "With spin–orbit coupling a gap in r²SCAN+rVV10 is usually too narrow, so it needn't be nearer the real one than the gap without."], "values": {"has_imaginary_modes": false, "highest_frequency_cm-1": 340, "optical_frequencies_at_gamma_cm-1": [65, 71, 80, 86, 96, 106, 143, 156, 167, 172, 177, 192, 204, 212, 218, 245, 305, 317], "highest_longitudinal_frequency_at_gamma_cm-1": 340, "frequencies_at_zone_boundary_cm-1": {"q = (1/2, 1/2, 0)": [38, 45, 55, 58, 62, 65, 80, 88, 122, 150, 158, 167, 172, 175, 194, 207, 212, 225, 250, 304, 322], "q = (0, 1/2, 0)": [39, 59, 64, 71, 75, 78, 80, 90, 108, 131, 154, 162, 171, 177, 191, 206, 210, 224, 248, 315, 324], "q = (1/2, 0, 1/2)": [40, 59, 64, 70, 75, 79, 83, 91, 105, 137, 145, 165, 171, 177, 190, 204, 206, 230, 249, 307, 332], "q = (1/2, 1/2, 1/2)": [42, 44, 51, 53, 55, 75, 78, 103, 108, 144, 163, 172, 174, 176, 194, 208, 214, 218, 246, 309, 322], "q = (0, 1/2, 1/2)": [44, 54, 61, 69, 74, 77, 90, 93, 102, 133, 151, 163, 172, 177, 192, 208, 212, 225, 245, 313, 322], "q = (1/2, 0, 0)": [48, 54, 62, 69, 71, 77, 86, 93, 104, 132, 152, 163, 172, 177, 194, 208, 209, 224, 251, 309, 323], "q = (0, 0, 1/2)": [52, 55, 56, 61, 68, 70, 76, 81, 99, 134, 162, 168, 172, 175, 199, 201, 217, 228, 255, 307, 329]}, "dispersion_cm-1": {"(ζ, 0, 0)": {"ζ = 0": [0, 0, 0, 66, 72, 80, 86, 96, 108, 143, 157, 168, 173, 177, 197, 207, 212, 223, 254, 307, 320], "ζ = 1/8*": [17, 20, 26, 67, 72, 77, 85, 94, 107, 142, 157, 167, 172, 178, 197, 207, 212, 223, 253, 308, 321], "ζ = 1/4*": [32, 37, 49, 67, 73, 77, 83, 92, 106, 140, 155, 166, 172, 178, 196, 207, 212, 224, 252, 308, 322], "ζ = 3/8*": [44, 49, 62, 67, 73, 76, 85, 91, 105, 135, 153, 164, 172, 177, 195, 208, 210, 224, 251, 308, 323], "ζ = 1/2": [48, 54, 62, 69, 71, 77, 86, 93, 104, 132, 152, 163, 172, 177, 194, 208, 209, 224, 251, 309, 323]}, "(0, ζ, 0)": {"ζ = 0": [0, 0, 0, 66, 72, 80, 86, 96, 107, 143, 156, 168, 174, 177, 193, 207, 214, 221, 246, 313, 326], "ζ = 1/8*": [15, 21, 29, 66, 72, 79, 84, 94, 107, 142, 156, 167, 173, 177, 192, 207, 214, 221, 247, 313, 326], "ζ = 1/4*": [28, 40, 54, 64, 74, 77, 83, 90, 107, 139, 156, 165, 172, 178, 192, 207, 211, 222, 248, 314, 325], "ζ = 3/8*": [36, 53, 62, 69, 74, 77, 84, 89, 106, 134, 155, 163, 171, 178, 191, 207, 210, 223, 248, 314, 324], "ζ = 1/2": [39, 59, 64, 71, 75, 78, 80, 90, 108, 131, 154, 162, 171, 177, 191, 206, 210, 224, 248, 315, 324]}, "(0, 0, ζ)": {"ζ = 0": [0, 0, 0, 65, 71, 80, 86, 96, 108, 144, 156, 167, 172, 179, 200, 204, 213, 218, 249, 305, 331], "ζ = 1/8*": [17, 17, 25, 66, 71, 78, 84, 93, 107, 144, 157, 167, 172, 178, 200, 204, 214, 220, 250, 305, 331], "ζ = 1/4*": [32, 33, 49, 66, 68, 74, 79, 87, 105, 142, 159, 167, 172, 177, 199, 202, 215, 224, 251, 306, 330], "ζ = 3/8*": [45, 46, 62, 64, 69, 71, 74, 81, 102, 137, 161, 167, 173, 175, 199, 201, 216, 227, 254, 307, 330], "ζ = 1/2": [52, 55, 56, 61, 68, 70, 76, 81, 99, 134, 162, 168, 172, 175, 199, 201, 217, 228, 255, 307, 329]}}, "density_of_states": {"bin_width_cm-1": 20, "percent_of_modes": [0, 2, 11, 17, 8, 4, 3, 7, 15, 5, 10, 5, 5, 0, 0, 5, 5]}, "mean_frequency_cm-1": 151, "mean_frequency_by_element_cm-1": {"Zn": 138, "Ga": 167, "Te": 112, "S": 245}, "debye_temperature_of_the_mean_frequency_K": 289, "widest_gap_cm-1": 49, "branch_groups": [{"branches": 9, "range_cm-1": [0, 124], "kinetic_energy_percent": {"Te": 61, "Ga": 22, "Zn": 13}}, {"branches": 5, "range_cm-1": [131, 182], "kinetic_energy_percent": {"Te": 45, "Zn": 31, "Ga": 13, "S": 11}}, {"branches": 4, "range_cm-1": [190, 230], "kinetic_energy_percent": {"Ga": 66, "Te": 30}}, {"branches": 1, "range_cm-1": [244, 255], "kinetic_energy_percent": {"S": 47, "Ga": 30, "Zn": 19}}, {"branches": 2, "range_cm-1": [304, 340], "kinetic_energy_percent": {"S": 78, "Ga": 20}}], "zero_point_energy_meV_per_atom": 28.0, "vibrational_free_energy_meV_per_atom": {"50 K": 27, "100 K": 22, "200 K": -2, "298 K": -36, "600 K": -184, "1000 K": -440}, "vibrational_entropy_J_per_K_mol_atoms": {"50 K": 5.8, "100 K": 15.0, "200 K": 28.8, "298 K": 37.9, "600 K": 54.9, "1000 K": 67.5}, "isochoric_heat_capacity_J_per_K_mol_atoms": {"50 K": 9.4, "100 K": 16.9, "200 K": 22.2, "298 K": 23.6, "600 K": 24.6, "1000 K": 24.8}, "isochoric_specific_heat_at_298_K_J_per_g_K": 0.267, "mean_on_site_force_constant_N_per_m": {"Zn": 87, "Ga": 139, "Te": 119, "S": 129}, "rms_displacement_along_one_axis_at_298_K_Å": {"Zn": 0.119, "Ga": 0.108, "Te": 0.105, "S": 0.107}, "rms_displacement_along_one_axis_at_0_K_Å": {"Zn": 0.05, "Ga": 0.045, "Te": 0.04, "S": 0.053}, "rms_displacement_by_axis_at_298_K_Å": {"Zn": {"a": 0.119, "b": 0.116, "c": 0.121}, "Ga": {"a": 0.109, "b": 0.111, "c": 0.104}, "Te": {"a": 0.104, "b": 0.105, "c": 0.105}, "S": {"a": 0.11, "b": 0.108, "c": 0.101}}}, "structure": {"cell": {"a": 5.817, "b": 5.843, "c": 6.986, "alpha": 114.53, "beta": 113.03, "gamma": 91.38}, "sites": [["Zn", "1a", 0, 0, 0], ["Ga", "1a", 0.5345, 0.5364, 0.0028], ["Ga", "1a", 0.7601, 0.3014, 0.5267], ["Te", "1a", 0.147, 0.1331, 0.7376], ["Te", "1a", 0.3871, 0.8898, 0.2806], ["Te", "1a", 0.9236, 0.4291, 0.2779], ["S", "1a", 0.6452, 0.6459, 0.7617]], "relaxed_in": "r²SCAN+rVV10", "starting_structure": "a calculated one from the Open Quantum Materials Database"}, "ground_state": {"method": "r²SCAN+rVV10", "program": "dft", "energy_above_hull_meV_per_atom": 29, "magnetic_order": "none"}, "notes_on_the_results": {"notes": ["For the interpolation, each force constant, apart from the dipoles' part, which is summed by Ewald's method, is shared among its pair's periodic images, with weights that fall as the seventh power of their distance, and the shares are then adjusted to meet Born and Huang's conditions of rotational invariance and zero stress. That leaves the modes at the superlattice's own wavevectors as they were calculated.", "The zone's boundary is listed only where a wave doubles the cell. The softest mode there has 64% of its kinetic energy on Te, 23% on Ga and 11% on Zn.", "The dispersion's lines are in the reciprocal axes of the conventional cell, and run from Γ up to the wave that doubles the primitive cell. A point with * is interpolated, which is least sure for the lowest branches, and can make a real mode imaginary, or an imaginary one real. At ζ = 0 the longitudinal modes have their shift for that direction."]}, "run_times": {"this_property": ["r²SCAN+rVV10 single point, 190 runs: from 8 s (7 atoms, 192 k-points) to 26 s (14 atoms, 96 k-points) on 16 vCPUs, summing to 57 min.", "r²SCAN DFPT permittivity and Born charges with their ground state (7 atoms, 96 k-points, 294-point k-mesh for the density and further k-points of its own for the field's response): 91 s on 16 vCPUs (AMD EPYC).", "phonopy, phonon spectrum and thermal properties from given force constants (7 atoms): 2 s on 4 vCPUs (AMD EPYC).", "phonopy, phonon spectrum and thermal properties from given force constants (7 atoms): 12 s on 1 vCPU (Intel Xeon).", "phonopy, phonon density of states from given force constants (7 atoms): 4 s on 1 vCPU (Intel Xeon).", "phonopy, phonon dispersion from given force constants (7 atoms): 1 s on 1 vCPU (Intel Xeon).", "Together these used 16 vCPU-hours."]}}